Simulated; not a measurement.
{"formula": "LaCoP2", "space_group": "P4/nmm", "property": "altermagnetism and spin splitting", "method": {"name": "r²SCAN", "program": "dft", "known_error": "Its classing of a given order agreed with a second analysis for all 137 antiferromagnets in our tests, so it is as sure as the calculated order and structure."}, "notes": ["The remaining notes are on the crystal's structure and ground state.", "r²SCAN puts the magnetic metals Cr, Fe and Co too low in energy beside many of their compounds, so one that has been made can seem unstable, most of all where that element is among its competing phases.", "r²SCAN can give a metal moments that are too large, or that the real one lacks, and can choose the wrong order."], "caution": "The crystal's structure or ground state is in some doubt; see the notes after the results.", "structure": {"origin_choice": 2, "cell": {"a": 3.759, "c": 10.263}, "sites": [["La", "2c", 0.25, 0.25, 0.2664], ["Co", "2a", 0.75, 0.25, 0], ["P", "2b", 0.75, 0.25, 0.5], ["P", "2c", 0.25, 0.25, 0.8863]], "relaxed_in": "r²SCAN", "starting_structure": "a guess, made by putting other elements into a known structure and scaling its cell"}, "values": {"is_altermagnet": false, "largest_spin_moment_within_a_sphere_μB": 0.49}, "ground_state": {"method": "r²SCAN", "program": "dft", "energy_above_hull_meV_per_atom": 132, "magnetic_order": "antiferromagnetic", "kind_of_order_is_decided_in_this_method": false}, "notes_on_the_results": {"notes": ["In the calculated order, spins are parallel out to 9.58 Å, and opposed in half of the Co–Co pairs at 10.26 Å and in half at 10.60 Å. The real crystal's pattern can be another.", "It isn't an altermagnet, since a translation takes one spin's atoms to the other's, which makes the two spins' bands the same at every k-point. None of the orders that were searched is one.", "The remaining notes are on the crystal's structure and ground state.", "The magnetic order is undecided, since the lowest states are too close to rank with confidence."]}}